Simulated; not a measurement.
{"formula": "PdF3", "space_group": "R-3c", "property": "Bader charges", "method": {"name": "r²SCAN, with Bader's analysis of the density", "program": "our DFT code", "known_error": "In our tests on over 100 crystals, our DFT code's and VASP's mean charges of an element differed by 0.01 e in the median, and by about 0.3 e at most, in perchlorates, where our DFT code's match a calculation with all the electrons."}, "notes": ["A Bader charge is not an oxidation state: in a salt it's usually smaller, and in an alloy it also counts how the atoms share the space.", "Our own script averages the atoms' charges, and gives any maximum of the density on a bond between two like atoms of a non-metal or metalloid to those atoms.", "Electrons between the atoms, as in an electride, count as an atom's unless the density has a maximum there.", "The remaining notes are on the crystal's structure and ground state.", "A real form can lie above another if it is made at high pressure or temperature. DFT can also misrank two forms, as r²SCAN puts rutile above anatase, and hcp Co above bcc.", "Without a U, r²SCAN can turn an insulating oxide or halide with moments into a metal.", "r²SCAN can give a metal moments that are too large, or that the real one lacks, and can choose the wrong order."], "caution": "The crystal's structure or ground state is in some doubt; see the notes after the results.", "values": {"mean_charges_e": {"Pd": 1.66, "F": -0.55}, "mean_basin_volumes_Å3": {"Pd": 12.0, "F": 13.2}}, "structure": {"cell": {"a": 5.032, "c": 14.111}, "sites": [["Pd", "6b", 0, 0, 0], ["F", "18e", 0.3508, 0, 0.25]], "relaxed_in": "r²SCAN", "starting_structure": "a calculated one from the Materials Project"}, "ground_state": {"method": "r²SCAN", "program": "our DFT code", "energy_above_hull_meV_per_atom": 20, "magnetic_order": "ferromagnetic"}, "notes_on_the_results": {"notes": ["The remaining notes are on the crystal's structure and ground state.", "The crystal lies 20 meV per atom above another structure of this formula, one from our own calculations in space group R-3.", "The Pd ions lie on a symmetry axis and, by a rough count from the net moment, may have their d level partly filled, and no run started from a Jahn–Teller distortion that alternates from ion to ion. So r²SCAN could have missed a gap that needs such a distortion, or an order of the orbitals or charges."]}, "run_times": {"this_property": ["Our DFT code, r²SCAN single point with Bader charges (8 atoms, 1,024 k-points, spin-polarised): 6 s on 16 vCPUs (AMD EPYC)."]}}